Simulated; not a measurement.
{"formula": "Zn2BeO3", "space_group": "Imm2", "property": "point defect", "of": {"defect": "Cl on O's site", "site": ["O", "2b", 0, 0.5, 0.298]}, "method": {"name": "r²SCAN supercell at one k-point, searched from several starting structures in PBEsol, relaxed in VASP, given its energies by single points in our DFT code, corrected for its size, and set against HSE06's band edges", "program": "VASP 6.6.1 for the supercells' structures, with our DFT code for their energies, our DFT code for the band edges and the permittivity, and pydefect 0.10.1 for the correction", "known_error": "Twenty donors' levels were 0.15 eV from measured ones on average, but the seven deeper than 0.1 eV were 0.4 off and the worst 1.4; formation energies were 0.5 eV off for Schottky and Frenkel pairs, nearly all in halides, and a like calculation of neutral oxygen vacancies was 0.8 eV off. All those tests but the oxygen vacancies' had VASP's energies for the supercells, and not our DFT code's. The cells weren't relaxed again in our DFT code, which would usually change the energies only slightly."}, "notes": ["Charges from +1 to −1 were calculated, in a supercell of 96 atoms whose images lie 10.6 Å apart. There, at one mean-value k-point, away from Γ, VASP relaxed eleven defect structures with PBEsol, and then, with r²SCAN, the best at each charge that the defect held. A relaxation stops, often at its first step in the second functional, once it is predicted to gain under 4 meV more in the first or 8 meV in the second, and that gain is counted. One that runs out of steps may have up to 50 meV left. The size correction (after Kumagai and Oba) uses a static permittivity of 8.0 to 10.5 by axis. Of two sites it is on the one that is lowest at a charge of +1, by 0.50 eV in PBEsol. Its other charges were started only there, and on another site its levels may differ.", "The remaining notes are on the crystal's structure and ground state.", "The gap of an oxide of Zn, Cd, In or tetravalent Sn in r²SCAN is often half the real one."], "caution": "Some of these results are doubtful; see the notes after them.", "values": {"host_band_gap_eV": 3.57, "stable_charges": [1, 0], "further_charges_may_be_stable": true, "transition_levels": [{"charges": "+1/0", "above_valence_band_eV": 3.52, "below_conduction_band_eV": 0.06, "kind": "shallow donor"}], "formation_energy_with_fermi_level_at_valence_band_top_eV": {"+1": -1.58, "0": 1.93}, "formation_energy_with_fermi_level_in_mid_gap_eV": 0.2, "growth_for_these_energies": {"favours_the_defect": "most", "chemical_potentials_from_elements_at_0_K_eV": {"Cl": -2.07, "O": -3.27}, "in_equilibrium_with": ["the phases into which the crystal would decompose, in its place", "elemental Zn", "solid ZnO from the Materials Project", "solid ZnCl₂ from the Materials Project"]}}, "structure": {"cell": {"a": 2.985, "b": 9.104, "c": 4.371}, "sites": [["Zn", "4d", 0, 0.3382, 0], ["Be", "2a", 0, 0, 0.0028], ["O", "2b", 0, 0.5, 0.298], ["O", "4d", 0, 0.1483, 0.2114]], "relaxed_in": "r²SCAN", "starting_structure": "a calculated one from the Alexandria database"}, "ground_state": {"method": "r²SCAN", "program": "our DFT code", "energy_above_hull_meV_per_atom": 64, "magnetic_order": "none"}, "notes_on_the_results": {"notes": ["Aligned by the mean electrostatic potential, HSE06's valence-band top lies 0.93 eV below r²SCAN's, and its conduction-band bottom 0.32 eV above r²SCAN's, whose gap is 2.33 eV with the supercell's settings. Unless it is said below, a deep level stays put while those edges move, so its depth changes by that edge's shift.", "The formation energies and levels are from single points in our DFT code with r²SCAN, at the same k-point, on the structures that VASP relaxed: the perfect cell's and the defect's at a charge of +1. The elements' energies are our DFT code's too, as the chemical potentials are. The structures, the spins, the orbitals that decide which states count and the band masses are VASP's. So are r²SCAN's own gap and band edges above.", "The level (+1/0) is shallow: no deeper state of its electron was found by a search that began in PBEsol, and a hydrogen-like model with a calculated band mass of 0.32 free-electron masses binds it by roughly 0.055 eV.", "At a charge of +1, it has 2 Be at 2.25 Å and 2 Zn at 2.28 Å, where O had 2 Be at 1.74 Å and 2 Zn at 1.97 Å.", "These energies put the crystal 64 meV per atom above its competing phases of other formulas, so it is taken as level with them, which narrows the chemical potentials' range or fixes them.", "At a charge of −1 the extra electrons spread widely from each of the search's usual starting structures that settled in PBEsol, whose conduction band lies too low. So four distorted starting structures were relaxed again at a k-point where that band lies 1.07 eV higher. None gave a settled structure with those electrons localised in the gap. A DX centre isn't ruled out.", "Cl₂ and O₂ are taken as no richer than at 1000 K and 1 bar, and all else is at 0 K. With the Fermi level less than 1.58 eV above the valence-band top its energy is below zero, so it would form until it had pushed the Fermi level back. No growth is in equilibrium with so unstable a crystal. Its own atoms' chemical potentials are on average 0.06 eV higher than those that are used, and one element's may be many times that, which would shift the formation energies, but not the levels. The supercell's shape and volume were held, and the strain around this Cl reaches its images, so the formation energies may be too high or too low.", "Only the nearest neighbours are listed, so longer bonds may be left out. HSE06 often makes so wide a gap too narrow, by a few tenths of an eV or, in the widest, by over 2 eV, so levels may lie further from one edge or both than is given, and one just inside the true gap may be missed. The edges' error also passes into the formation energies of charged states, and of those with a shallow or localised carrier."]}, "run_times": {"this_property": ["Our DFT code, r²SCAN single point, 3 runs: from 5 s (6 atoms, 144 k-points) to 26 s (96 atoms, 1 k-point) on 4 vCPUs (Intel Xeon), summing to 54 s.", "Our DFT code, HSE06 single point (6 atoms, 144 k-points): 10 s on 16 vCPUs (AMD EPYC).", "Our DFT code, r²SCAN single point with band energies (6 atoms, 384 k-points, bands at 4 k-points): 4 s on 4 vCPUs (AMD EPYC).", "Our DFT code, r²SCAN DFPT Γ-point phonons, permittivity and Born charges with their ground state (6 atoms, 243 k-points, further k-points of its own for the field's response): 36 s on 4 vCPUs (Intel Xeon 6975P-C).", "pydefect, finite-size charge corrections, 10 runs: 2 to 3 s each on 4 vCPUs (AMD EPYC), summing to 25 s.", "Its runs, timed or not, include those on the perfect crystal, and any on an element, but not those behind its hull of competing phases."]}}